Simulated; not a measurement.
{"formula": "Ni5Ge", "space_group": "Cmme", "property": "magnetic ground state among collinear orders", "method": {"name": "r²SCAN", "program": "dft", "known_error": "On metals of V to Ni other than oxides and halides in our tests, it told rightly whether a magnet has a net moment or is an antiferromagnet in 82 of 96, made strong magnets' net moments 14% too large on average, and gave moments to 13 of 22 that have no magnetic order. Its competing phases and elements may have used any of our builds. Put on one zero, their energies agreed within 0.13 meV per atom in nine of ten, but about one magnetic run in fifty ended in another state."}, "notes": ["The moments are spins alone, and a site's is that within a sphere whose radius is about 0.4 of its atom's shortest bond.", "A label such as Ni2 counts that element's sites, in the structure's order.", "Plain r²SCAN's moments in the antiferromagnetic metals that we tested were about right where the measured ones are large, but 1 to 2 μB too high where those are about 2 μB or less. Plain r²SCAN also gives moments, small or large, to many metals that have no magnetic order."], "caution": "Some of these results are doubtful; see the notes after them.", "structure": {"cell": {"a": 5, "b": 6.884, "c": 7.583}, "sites": [["Ni", "4a", 0.25, 0, 0], ["Ni", "4g", 0, 0.25, 0.1728], ["Ni", "4g", 0, 0.25, 0.4992], ["Ni", "8l", 0.25, 0, 0.3366], ["Ge", "4g", 0, 0.25, 0.8337]], "relaxed_in": "r²SCAN", "starting_structure": "a calculated one, made by putting other elements into a structure from the Materials Project or the Crystallography Open Database and relaxing it with the learned potential PET-OMat"}, "values": {"magnetic_order": "antiferromagnetic", "kind_of_order_is_decided_in_this_method": true, "net_moment_μB_per_formula_unit": 0.0, "site_moments_μB": {"Ni2": [0.43, -0.43], "Ni3": [0.62, -0.62], "Ni4": [0.53, -0.53]}, "list_of_orders": [{"order": "the ground state's order (spins opposed in none of the Ni3–Ni4 pairs at 2.46 Å, none of the Ni4–Ni4 pairs at 2.47 Å, none of the Ni2–Ni3 pairs at 2.47 Å and all of the Ni2–Ni2 pairs at 3.61 Å)", "energy_meV_per_magnetic_atom": -4.0}, {"order": "parallel spins", "energy_meV_per_magnetic_atom": 0}, {"order": "spins opposed in half of the Ni3–Ni4 pairs at 2.46 Å, all of the Ni4–Ni4 pairs at 2.47 Å, none of the Ni2–Ni3 pairs at 2.47 Å and all of the Ni2–Ni2 pairs at 3.61 Å (0.3 μB on Ni)", "energy_meV_per_magnetic_atom": 13.9}]}, "ground_state": {"method": "r²SCAN", "program": "dft", "energy_above_hull_meV_per_atom": 41}, "notes_on_the_results": {"notes": ["By their coarse meshes of k-points, the list's energies can be several meV off.", "Spins are parallel out to 3.53 Å, and opposed in all of the Ni2–Ni2 pairs at 3.62 Å and in none of the Ni2–Ni3 pairs at 4.25 Å.", "This is the lowest state found from 34 collinear starts. The list's distances and energies, per magnetic atom, are from rougher runs with fewer k-points, on the structure relaxed from parallel spins. With the two compared states relaxed and with the full k-points, this state lies 4.0 meV per magnetic atom below parallel spins. The list leaves out further states, from +15.2 up. The atoms that count as magnetic here are 4/5 of the Ni."]}}